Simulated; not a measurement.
{"formula": "K3CrPu2S6", "space_group": "C2/m", "property": "relaxed structure and formation energy", "method": {"name": "r²SCAN", "program": "dft", "known_error": "On compounds of Pa to Cm in our tests, with or without rVV10, it missed over 50 measured formation enthalpies by 0.07 to 0.08 eV per atom and 147 volumes by 2.2% on average."}, "notes": ["A learned potential took the relaxation's first steps, and DFT finished it. No distortion of lower symmetry was looked for, except any that an order of spins or orbitals brings, so the crystal may be unstable against one.", "The values with spin–orbit coupling rest on a further run, with no atom moved and the spins started along c. All the others leave it out. With Pa to Cm we haven't tested the coupling's effect on the formation energy against measurement, and it can differ much between functionals and between programs.", "The hull is built from a list of measured and predicted phases of these elements, in the same method. Most of those were relaxed by a learned potential and then loosely by DFT, which in a few left the potential's cell as it was.", "In our tests the cohesive energies of 22 transition metals missed by 0.4 eV per atom on average, and a compound carries its elements' errors in proportion.", "In our tests the cohesive energies of Th to Cm missed by up to 1 eV per atom.", "The density takes Pu's mass number as 244.", "A label such as K1 counts that element's sites, in the structure's order.", "Our list of phases has no other structure of this formula, so none was compared.", "A partly filled 5f shell has several states in r²SCAN, and a calculation can end in one that is up to 0.1 eV per atom above the lowest, with another gap and another ranking of the magnetic orders.", "The moments on plutonium are the spins alone, without the orbital moment, which opposes the spin and is usually as large or larger. The real moments on plutonium, and their order, may be quite different, or they may vanish. With five 5f electrons plutonium's real moment is about 1 μB at most, and with six it is zero, so a larger spin here doesn't mean a larger real moment.", "Plutonium has no stable isotope, so this crystal is radioactive.", "Its two gaps alone don't show whether spin–orbit coupling has inverted the bands.", "r²SCAN can choose the wrong magnetic order, or give one to a crystal that really has none."], "caution": "Some of these results are doubtful; see the notes after them.", "structure": {"cell": {"a": 6.973, "b": 11.926, "c": 7.623, "beta": 107.84}, "sites": [["K", "2a", 0, 0, 0], ["K", "4g", 0, 0.3308, 0], ["Cr", "2d", 0, 0.5, 0.5], ["Pu", "4h", 0, 0.1672, 0.5], ["S", "4i", 0.2619, 0, 0.6928], ["S", "8j", 0.2175, 0.3473, 0.6959]], "relaxed_in": "r²SCAN", "before_relaxation": {"source": "a calculated one from the Alexandria database", "space_group": "C2/m", "cell": {"a": 6.827, "b": 11.828, "c": 7.683, "beta": 107.34}, "sites": [["K", "2a", 0, 0, 0], ["K", "4g", 0, 0.3305, 0], ["Cr", "2d", 0, 0.5, 0.5], ["Pu", "4h", 0, 0.1664, 0.5], ["S", "4i", 0.2589, 0, 0.6931], ["S", "8j", 0.2175, 0.3469, 0.6929]]}}, "values": {"formation_energy_eV_per_atom": -1.695, "energy_above_hull_meV_per_atom": 55, "cohesive_energy_eV_per_atom": 4.22, "band_gap_eV": 0.46, "gap_is_direct": true, "least_direct_gap_eV": 0.46, "density_g_per_cm3": 4.68, "volume_Å3_per_atom": 25.14, "magnetic_order": "ferromagnetic", "kind_of_order_is_decided_in_this_method": false, "net_moment_μB_per_formula_unit": 13.0, "formation_energy_with_spin_orbit_eV_per_atom": -1.683, "band_gap_with_spin_orbit_eV": 0.42, "dimensions_of_bonding": 3, "is_polar": false, "nearest_neighbours_Å": {"Cr–S": 2.53, "Pu–S": 2.79, "K–S": 3.13}, "neighbours": {"K1": "6 S (4 at 3.13 and 2 at 3.38 Å) [KS₆ octahedron, angles 71 to 109°]", "K2": "6 S (2 at 3.14, 2 at 3.15 and 2 at 3.31 Å) [KS₆ octahedron, angles 71 to 104°]", "Cr": "6 S (2 at 2.53 and 4 at 2.54 Å) [CrS₆ octahedron]", "Pu": "6 S (2 at 2.79, 2 at 2.80 and 2 at 2.82 Å) [PuS₆ octahedron, angles 78 to 97°]", "S1": "1 Cr at 2.53 Å, 2 Pu at 2.80 Å and 3 K (2 at 3.15 and 1 at 3.38 Å)", "S2": "1 Cr at 2.54 Å, 2 Pu at 2.79 and 2.82 Å and 3 K (1 at 3.13, 1 at 3.14 and 1 at 3.31 Å)"}, "shortest_distances_of_other_pairs_Å": {"K–K": 3.95, "Cr–Pu": 3.97, "Pu–Pu": 3.99}, "lowest_mixture_of_other_formulas": [{"formula": "KPuS2", "space_group": "R-3m", "share_of_atoms": 0.667, "formation_energy_eV_per_atom": -1.993, "structure_is_by_analogy": true}, {"formula": "KCrS2", "space_group": "R-3m", "share_of_atoms": 0.333, "formation_energy_eV_per_atom": -1.262, "structure_is_from": "the Materials Project"}], "energy_above_that_mixture_meV_per_atom": 55}, "notes_on_the_results": {"notes": ["Through its 6 S, Cr shares edges with 6 Pu. Through its 6 S, Pu shares edges with 3 Cr and 3 Pu. That count leaves out K.", "The formation energy is relative to bcc K, antiferromagnetic bcc Cr, distorted δ-Pu (not its usual form, antiferromagnetic in r²SCAN, unlike the real metal) and orthorhombic S₈.", "The magnetic order is undecided, since the lowest states are too close to rank with confidence.", "The gap depends on the order: in r²SCAN and on the same k-points, another state, with opposed spins and no net moment, has a gap that is 0.06 eV wider.", "The band gap is direct, at Γ. Both edges of the gap belong to the majority spin. r²SCAN puts the filled 5f levels of plutonium too high and the empty ones too low, so the real gap may be much wider than r²SCAN's."]}, "run_times": {"relaxation_and_ground_state": ["The learned potential PET-OMat, first guess at the structure, which DFT may not use (12 atoms): 7 s on 4 vCPUs (Intel Xeon).", "r²SCAN single point, 4 runs (12 atoms, spin-polarised): from 34 s (40 k-points) to 71 s (63 k-points, light settings) on 4 vCPUs (AMD EPYC), summing to 3.1 min.", "r²SCAN single point, 18 runs (spin-polarised): from 20 s (12 atoms, 80 k-points, light settings) to 8.8 min (24 atoms, 40 k-points, light settings) on 16 vCPUs, summing to 38 min.", "r²SCAN relaxation, 4 runs (spin-polarised): from 73 s (24 atoms, 30 k-points, 4 steps) to 7.7 min (48 atoms, 16 k-points, 6 steps) on 16 vCPUs, summing to 14 min.", "r²SCAN single point, with its SCF unconverged (24 atoms, 40 k-points, spin-polarised, light settings): 3.1 min on 16 vCPUs (AMD EPYC).", "r²SCAN single point with band energies, 3 runs (12 atoms, spin-polarised): from 22 s (45 k-points, bands at 15 k-points) to 5.2 min (192 k-points, bands at 150 k-points) on 16 vCPUs (Intel Xeon), summing to 6.5 min.", "r²SCAN+SOC single point with band energies, 2 runs (12 atoms, 45 k-points): 2.6 min (bands at 15 k-points) and 7.4 min (with a search for the band edges over many further k-points) on 16 vCPUs (Intel Xeon).", "Together these used 19 vCPU-hours."]}}